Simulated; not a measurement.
{"formula": "CaZrTeO6", "space_group": "P-31c", "property": "Seebeck coefficient against doping and temperature", "of": {"carriers": "holes"}, "method": {"name": "Boltzmann equation at a constant relaxation time, on r²SCAN's bands with spin–orbit coupling", "program": "The DFT code and BoltzTraP2 26.3.1", "known_error": "In our only tests with gaps over 1 eV in r²SCAN, on three oxides and TiCoSb, whose gaps reach 2.2 eV, it fell short of all 14 measured coefficients, typically by a third. Our checks add no k-points between the lines that a note describes, so a value can occasionally be off by several times what they show, above all where many bands cross near an edge, as in a supercell."}, "notes": ["Each mass is that of one parabolic band with as many holes and the same conductivity or Seebeck coefficient.", "The values without an axis are for grains of all orientations side by side.", "While one sign of carrier conducts, the coefficient depends on how the relaxation time changes with energy, and not on its length. The second set of values has scattering in proportion to the density of states, which in doped crystals missed measurements by more, nearly always falling short, and sometimes had the wrong sign.", "Doping only moves the Fermi level in the static crystal's bands, which is crude at 10²¹ per cm³. Phonon drag and polarons are left out, and whether the crystal can be so doped or so heated isn't calculated.", "The remaining notes are on the crystal's structure and ground state.", "The crystal lies 43 meV per atom above another structure of this formula, one from our own calculations in space group Pna2_1.", "The gap in r²SCAN is typically 20 to 30% too narrow, by our tests."], "caution": "Some of these results are doubtful; see the notes after them.", "values": {"net_doping_per_cm3": [1e+18, 1e+19, 1e+20, 1e+21], "seebeck_coefficient_microvolt_per_K": {"300 K": [824, 626, 428, 230], "600 K": [865, 666, 468, 268], "900 K": [886, 688, 489, 290]}, "seebeck_coefficient_with_scattering_by_density_of_states_microvolt_per_K": {"300 K": [792, 594, 397, 214], "600 K": [877, 679, 481, 285], "900 K": [905, 707, 508, 310]}, "seebeck_coefficient_by_axis_microvolt_per_K": {"a": {"300 K": [820, 622, 424, 227], "600 K": [863, 664, 466, 266], "900 K": [884, 686, 487, 287]}, "c": {"300 K": [834, 635, 436, 237], "600 K": [870, 671, 472, 273], "900 K": [891, 693, 494, 295]}}, "conductivity_over_relaxation_time_1e18_per_ohm_m_s": {"300 K": [0.0042, 0.042, 0.42, 4.0], "600 K": [0.0033, 0.033, 0.33, 3.2], "900 K": [0.0028, 0.028, 0.28, 2.7]}, "conductivity_over_relaxation_time_by_axis_1e18_per_ohm_m_s": {"a": {"300 K": [0.0043, 0.043, 0.43, 4.1], "600 K": [0.0033, 0.033, 0.33, 3.2], "900 K": [0.0028, 0.028, 0.28, 2.7]}, "c": {"300 K": [0.0038, 0.038, 0.38, 3.8], "600 K": [0.0032, 0.032, 0.32, 3.1], "900 K": [0.0027, 0.027, 0.27, 2.7]}}, "fermi_level_below_the_valence_band_top_eV": {"300 K": [-0.19, -0.13, -0.07, 0.0], "600 K": [-0.43, -0.31, -0.19, -0.06], "900 K": [-0.67, -0.49, -0.32, -0.13]}, "conductivity_mass_in_electron_masses": {"300 K": [6.8, 6.8, 6.8, 7.1], "600 K": [8.6, 8.6, 8.6, 8.9], "900 K": [10, 10, 10, 10]}, "seebeck_mass_in_electron_masses": {"300 K": [13, 13, 13, 12], "600 K": [8.9, 8.9, 8.8, 8.5], "900 K": [7.0, 7.0, 7.0, 6.7]}, "highest_power_factor_over_relaxation_time_1e10_W_per_m_K2_s": {"300 K": 21, "600 K": 23, "900 K": 23}, "doping_at_that_power_factor_per_cm3": {"300 K": 1e+21, "600 K": 1e+21, "900 K": 1e+21}, "seebeck_coefficient_at_that_power_factor_microvolt_per_K": {"300 K": 230, "600 K": 268, "900 K": 290}, "gap_of_these_bands_eV": 3.84}, "structure": {"cell": {"a": 5.378, "c": 9.818}, "sites": [["Ca", "2b", 0, 0, 0], ["Zr", "2c", "1/3", "2/3", 0.25], ["Te", "2d", "2/3", "1/3", 0.25], ["O", "12i", 0.0247, 0.3799, 0.6407]], "relaxed_in": "r²SCAN", "starting_structure": "a calculated one from the Alexandria database"}, "ground_state": {"method": "r²SCAN", "program": "dft", "energy_above_hull_meV_per_atom": 43, "magnetic_order": "none"}, "notes_on_the_results": {"notes": ["The holes are so heavy that they may hop rather than move in bands, which the calculation assumes.", "The bands have a gap of 3.84 eV, against a gap of 3.83 eV without spin–orbit coupling.", "Within 0.3 eV of their top, the valence bands have maxima at M (3 valleys), at L (3 valleys, 0.03 eV lower), at Γ (one valley, 0.03 eV lower), at Γ (one valley, 0.05 eV lower) and further off at other points. Valleys with a barrier of under 15 meV between them count as one. Where two bands cross, the interpolation can make the crossing look like a valley.", "The sums count the calculated bands' states within 1.2 eV of the band edges, with BoltzTraP2's limit on the Fermi function's argument (fd._FD_XMAX) set to 60. For the second set, our script finds the mean squared velocity at each energy in bins of 0.005 meV, on up to eight randomly shifted k-meshes.", "BoltzTraP2 interpolated the bands from 182 k-points that symmetry leaves distinct, and misses further points near the edges by about 2 meV. The crystal's lattice planes lie up to 9.8 Å apart, so each k-point near a band edge was put on a line of 16 across the zone, at right angles to those planes. As a check, the sums were repeated with lines of half as many, and with a Fourier series that is smoother from one line to the next, each time with other random shifts. That changes the given tables of Seebeck coefficients and conductivities by 5% or less, with a coefficient's size taken as at least 86 μV/K and at most 500.", "The highest power factor is sought among the dopings of 10¹⁷ to 10²¹ per cm³ that give the coefficient the carriers' own sign, and leave the Fermi level within 0.5 eV of the gap. At 300, 600 and 900 K it is still rising at one of those limits."]}, "run_times": {"this_property": ["r²SCAN+SOC single point with band energies, 2 runs (18 atoms, 48 k-points): 26 s (bands at 28 k-points) and 38 s (bands at 74 k-points) on 16 vCPUs (Intel Xeon).", "r²SCAN+SOC single point with band energies (18 atoms, 48 k-points, bands at 126 k-points): 77 s on 16 vCPUs (Intel Xeon).", "BoltzTraP2, band interpolation and Boltzmann transport, 3 runs (18 atoms, 16 bands): from 43 s (94 irreducible k-points) to 47 s (182 irreducible k-points) on 4 vCPUs (Intel Xeon), summing to 2.2 min.", "BoltzTraP2, band interpolation and search for valleys (18 atoms, 16 bands, 62 irreducible k-points): 2 s on 4 vCPUs (AMD EPYC).", "Together these used 47 vCPU-minutes."]}}